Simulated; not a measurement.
{"formula": "TaPd6Au5", "space_group": "Cmmm", "property": "Bader charges", "method": {"name": "r²SCAN, with Bader's analysis of the density", "program": "our DFT code", "known_error": "In our tests on over 100 crystals, our DFT code's and VASP's mean charges of an element differed by 0.01 e in the median, and by about 0.3 e at most, in perchlorates, where our DFT code's match a calculation with all the electrons."}, "notes": ["Sites are numbered by element in the order of the structure's list, and are given only where an element's atoms differ by 0.05 e or more.", "A Bader charge is not an oxidation state: in a salt it's usually smaller, and in an alloy it also counts how the atoms share the space.", "Our own script averages the atoms' charges, and gives any maximum of the density on a bond between two like atoms of a non-metal or metalloid to those atoms.", "Electrons between the atoms, as in an electride, count as an atom's unless the density has a maximum there.", "The values leave out spin–orbit coupling."], "values": {"mean_charges_e": {"Ta": 1.74, "Pd": -0.11, "Au": -0.22}, "charges_of_unlike_sites_e": {"Pd1": -0.18, "Pd2": -0.07, "Au1": -0.13, "Au2": -0.34, "Au3": -0.14}, "mean_basin_volumes_Å3": {"Ta": 12.6, "Pd": 15.4, "Au": 17.6}}, "structure": {"cell": {"a": 4.064, "b": 12.215, "c": 7.768}, "sites": [["Ta", "2a", 0, 0, 0], ["Pd", "4l", 0, 0.5, 0.2365], ["Pd", "8n", 0, 0.1616, 0.2437], ["Au", "2d", 0, 0, 0.5], ["Au", "4i", 0, 0.334, 0], ["Au", "4j", 0, 0.3338, 0.5]], "relaxed_in": "r²SCAN", "starting_structure": "a calculated one from the Alexandria database"}, "ground_state": {"method": "r²SCAN", "program": "our DFT code", "energy_above_hull_meV_per_atom": 0, "magnetic_order": "none"}, "run_times": {"this_property": ["Our DFT code, r²SCAN single point with Bader charges (12 atoms, 480 k-points): 20 s on 16 vCPUs (AMD EPYC)."]}}